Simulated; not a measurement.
{"formula": "Mg2Pd2Ga3", "space_group": "C2/m", "property": "phonon-limited electrical resistivity", "method": {"name": "Harmonic phonons and their coupling to the electrons by linear response in r²SCAN, without spin–orbit coupling, and then the Boltzmann equation, whose result our own script scales to the converged plasma energy", "program": "dft", "known_error": "In our tests it gave 0.35 to 1.6 times the measured resistivities of 37 compounds, and typically 0.85 times."}, "notes": ["The mesh of phonons stands for a supercell 12 Å wide. The electrons' smearing of 0.4 eV, with which the phonons were calculated, can hide a weak charge-density wave. For the sums over the Fermi surface, the phonons and their coupling were interpolated onto a much denser mesh.", "The resistivity that is given without an axis is the inverse of the conductivity's mean over directions, the mean free path is a mean too, and the plasma energy a root mean square.", "In our tests on 20 superconductors, λ in r²SCAN was typically 1.5 times the value inferred from experiment."], "caution": "Some of these results are doubtful; see the notes after them.", "structure": {"cell": {"a": 9.308, "b": 4.095, "c": 6.669, "beta": 110.9}, "sites": [["Mg", "4i", 0.3441, 0, 0.2103], ["Pd", "4i", 0.369, 0, 0.7973], ["Ga", "2a", 0, 0, 0], ["Ga", "4i", 0.1304, 0, 0.4559]], "relaxed_in": "r²SCAN", "starting_structure": "a calculated one from the Alexandria database"}, "values": {"resistivity_300K_microohm_cm": 15, "principal_resistivity_300K_microohm_cm": [9.8, 17, 24], "directions_of_principal_resistivity": ["along b", "at 23° to c", "at 2° to a"], "resistivity_rise_300K_percent_per_K": 0.35, "resistivity_77K_microohm_cm": 2.6, "resistivity_of_8nm_wire_along_best_of_three_axes_300K_microohm_cm": 22, "current_weighted_mean_free_path_300K_nm": 11, "drude_lifetime_300K_fs": 11, "electronic_thermal_conductivity_by_wiedemann_franz_300K_W_per_m_K": 50, "plasma_energy_eV": 5.6, "principal_plasma_energy_eV": [4.4, 5.3, 6.8], "directions_of_principal_plasma_energy": ["at 4° to a", "at 25° to c", "along b"], "root_mean_square_fermi_speed_1e6_m_per_s": 0.89, "states_of_both_spins_at_fermi_level_per_eV_per_atom": 0.26, "electron_phonon_coupling_lambda": 0.4, "transport_electron_phonon_coupling": 0.39, "phonon_energy_below_which_half_of_the_transport_coupling_lies_meV": 12, "phonon_energy_below_which_half_of_the_resistivity_at_77K_lies_meV": 11}, "ground_state": {"method": "r²SCAN", "program": "dft", "energy_above_hull_meV_per_atom": 0, "magnetic_order": "none"}, "notes_on_the_results": {"notes": ["In μΩ cm, the resistivity is 1207 times the transport coupling, λ_tr, over the square of the plasma energy in eV, times 0.97 for how fully 300 K excites the phonons, and times 0.99 for the rest: the current favours the states that scatter least, and the bands change within kT of the Fermi level. The rise with temperature and the value at 77 K are by Ziman's formula, which at 77 K lay 10 to 80% above the full Boltzmann equation in our tests.", "The wire is a square one along b, the best of three directions at right angles, whose walls scatter every electron diffusely. Wires in other directions may differ: in our two tests on cubic metals, they gave up to 7% more in NiAl, and about twice as much in ReO₃.", "The mean free path isn't scaled to the converged plasma energy, and its convergence with the mesh for the Fermi surface wasn't checked. With an eighth of the points on the mesh for the Fermi surface, the resistivity comes out within 1%, and the wire's differs by under 1%. The full mesh's density of states is within 3% of the converged one. The phonons' own mesh wasn't refined. The phonons were calculated directly at none of the wavevectors that would double the primitive cell, so an instability there could be missed."]}, "run_times": {"this_property": ["r²SCAN single point (7 atoms, 72 k-points): 8 s on 4 vCPUs (Intel Xeon).", "r²SCAN single point (7 atoms, 810 k-points): 9 s on 16 vCPUs (Intel Xeon).", "r²SCAN relaxation (7 atoms, 384 k-points, 4 steps): 11 s on 16 vCPUs (Intel Xeon).", "r²SCAN DFPT electron–phonon coupling with its ground state, Boltzmann resistivity and Eliashberg equations (7 atoms, 405 k-points, 15-point q-mesh, 7,680-point fine k- and q-mesh): 68 min on 60 vCPUs (Intel Xeon).", "Together these used 68 vCPU-hours."]}}